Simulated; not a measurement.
{"formula": "(NH4)2PO3F", "space_group": "Pna2_1", "property": "band gap", "method": {"name": "HSE06, without phonons or spin–orbit coupling, but for the values that name the coupling", "program": "dft", "known_error": "In our tests on crystals of molecules or rare-gas atoms, HSE06's gap was 2 to 4.6 eV narrower than our G₀W₀'s and 3.8 narrower than one measured band gap, though 0.3 above one edge of absorption."}, "structure": {"cell": {"a": 7.865, "b": 11.289, "c": 5.943}, "sites": [["N", "4a", 0.0908, 0.1884, 0], ["N", "4a", 0.1403, 0.5395, 0.0041], ["H", "4a", 0.0303, 0.8245, 0.563], ["H", "4a", 0.0098, 0.5291, 0.0189], ["H", "4a", 0.1558, 0.2498, 0.0981], ["H", "4a", 0.0906, 0.2175, 0.8373], ["H", "4a", 0.1589, 0.1098, 0.0086], ["H", "4a", 0.201, 0.4773, 0.1043], ["H", "4a", 0.1766, 0.5231, 0.8391], ["H", "4a", 0.1726, 0.6255, 0.0519], ["P", "4a", 0.1883, 0.8736, 0.9859], ["O", "4a", 0.2012, 0.7703, 0.1436], ["O", "4a", 0.2144, 0.4842, 0.5569], ["O", "4a", 0.2142, 0.8464, 0.7378], ["F", "4a", 0.0065, 0.0845, 0.498]], "relaxed_in": "r²SCAN+rVV10", "starting_structure": "a measured one from the Crystallography Open Database"}, "values": {"band_gap_eV": 6.65, "gap_type": "direct", "valence_top_at": "Γ", "conduction_bottom_at": "Γ", "least_direct_gap_eV": 6.65, "band_gap_with_spin_orbit_eV": 6.65}, "ground_state": {"method": "r²SCAN+rVV10", "program": "dft", "energy_above_hull_meV_per_atom": 0, "band_gap_eV": 5.34, "magnetic_order": "none"}, "notes_on_the_results": {"notes": ["Spin–orbit coupling doesn't change the gap in r²SCAN on this structure, and so is taken not to change HSE06's."]}, "run_times": {"this_property": ["HSE06 single point with band energies (60 atoms, 18 k-points, bands at 6 k-points): 22 s on 16 vCPUs (AMD EPYC).", "r²SCAN single point (60 atoms, 16 k-points): 28 s on 4 vCPUs (Intel Xeon).", "r²SCAN single point (60 atoms, 80 k-points): 18 s on 16 vCPUs (AMD EPYC).", "r²SCAN single point with band energies, 3 runs (60 atoms, 16 k-points): from 8 s (bands at 15 k-points) to 19 s (bands at 6 k-points) on 16 vCPUs, summing to 42 s.", "r²SCAN+SOC single point with band energies (60 atoms, 16 k-points, with a search for the band edges over many further k-points): 79 s on 16 vCPUs (AMD EPYC).", "Together these used 45 vCPU-minutes.", "Of these, the runs added for a study of the band edges with spin–orbit coupling (methods run: r²SCAN, r²SCAN+SOC) used 39 vCPU-minutes.", "A calculation may also rest on runs that weren't added for it."]}}